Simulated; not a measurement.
{"formula": "Rb2NbOCl5", "space_group": "I4mm", "property": "spin–orbit splittings at the band edges", "method": {"name": "r²SCAN with spin–orbit coupling", "program": "dft", "known_error": "In our tests on 11 semiconductors with no atom heavier than tellurium, r²SCAN's split-off energies were typically 5% under the measured ones (in Carrier and Wei, arXiv:cond-mat/0403409), while its gaps are usually too narrow, and its spin splittings have had only one test against measurement (Sakano et al., arXiv:1205.3005)."}, "notes": ["The bands, and so the gap, were made self-consistent with spin–orbit coupling, with no atom moved.", "Coordinates of k are in the reciprocal axes of the conventional cell.", "The remaining notes are on the crystal's structure and ground state.", "The gap of a halide in r²SCAN+rVV10 is typically 25 to 35% too narrow, by our tests."], "values": {"r²SCAN_gap_without_the_coupling_eV": 2.28, "r²SCAN_gap_with_the_coupling_eV": 2.24, "valence_top_at": "Γ", "conduction_bottom_at": "zone-boundary point k = (0, 0, 1)", "valence_spin_splitting_meV": 0, "valence_spin_splitting_coefficient_α_eV_Å": "under 0.05", "conduction_spin_splitting_meV": 0, "conduction_spin_splitting_coefficient_α_eV_Å": "under 0.05"}, "structure": {"cell": {"a": 6.874, "c": 10.078}, "sites": [["Rb", "4b", 0, 0.5, 0], ["Nb", "2a", 0, 0, 0.229], ["O", "2a", 0, 0, 0.058], ["Cl", "2a", 0, 0, 0.4899], ["Cl", "8c", 0.2473, 0.2473, 0.2525]], "relaxed_in": "r²SCAN+rVV10", "starting_structure": "a calculated one from the Alexandria database"}, "ground_state": {"method": "r²SCAN+rVV10", "program": "dft", "energy_above_hull_meV_per_atom": 0, "magnetic_order": "none"}, "notes_on_the_results": {"notes": ["Without the coupling, neither edge is a threefold level that lies clear of the other bands, so no split-off energy is given.", "Spins at the valence edge: the band's two branches lie within 1 meV of each other. Near Γ they have no splitting that is linear in k, or one with a coefficient under 0.05 eV Å.", "Spins at the conduction edge: the band's two branches lie within 1 meV of each other. Near the zone-boundary point k = (0, 0, 1) they have no splitting that is linear in k, or one with a coefficient under 0.05 eV Å."]}, "run_times": {"this_property": ["r²SCAN single point, 2 runs (9 atoms): 7 s (75 k-points) and 7 s (200 k-points) on 4 vCPUs (AMD EPYC).", "r²SCAN single point with band energies, 2 runs (9 atoms, 75 k-points): 5 s (bands at 6 k-points) and 8 s (bands at 34 k-points) on 4 vCPUs (AMD EPYC).", "r²SCAN+SOC single point with band energies (9 atoms, 75 k-points, with a search for the band edges over many further k-points): 22 s on 16 vCPUs (AMD EPYC).", "Together these used 7.7 vCPU-minutes."]}}